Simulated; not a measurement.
{"material": "amorphous La₃₉Si₃₆Al₂₅ oxide", "family": "silicate glasses and oxynitrides", "design": {"base": "Si", "second": "Al", "second_percent": 25, "third": "La", "third_percent": 39, "fourth": null, "fourth_percent": 0, "nitrogen": 0}, "nominal_atomic_percent": {"Al": 9.33, "La": 14.55, "O": 62.69, "Si": 13.43}, "method": "One cell of this glass, which learned potentials quenched from the melt and DFT then relaxed. One cell's values scatter about the glass's. Springs kept the hot anions from pairing. So fast a quench leaves more disorder than a real glass has, and the composition may really crystallise or unmix. VASP then calculated the cells in r²SCAN+rVV10 at one k-point, without spin. A learned potential proposes how the ions follow a strain or a field, and directions in which it slides are pinned. That can leave one cell's modulus a fifth too high. The moduli are Voigt's averages, an upper bound. Neighbours are counted within 1.32 times the cation's usual distance to its three nearest anions, and their means are over the cations. The mean bond length averages each kind of bond's median. The formation energy is from the elements' crystals and molecules, with no correction. The electrons' responses are plain r²SCAN's. The spectrum is of independent electrons on a finer mesh, with the empty bands raised by HSE06's shift. Tauc's line is fitted where α is 30,000 to 200,000 per cm, and no gap is given where it ends well below the cells' lowest transitions. The index is at 633 nm, from ε∞ in a finite field, with that spectrum's dispersion.", "check_against_measurements": {"summary": "Against measurements on dense films and bulk glasses of oxides and oxynitrides, this method's mean error, and its root-mean-square error in a change, were: density 1% low and 5% (45 cases); Young's modulus 18% low and 21% (29 cases); index 1% high and 3% (34 cases); dielectric constant κ 3% low and 37% (76 cases); Tauc gap 13% low and 23% (31 cases, and 1 with no value). Over amorphous materials of all sorts, they were 1% high and 2% for 50 bond lengths, and 1% high and 13% for 53 coordination numbers. No formation energy or thermal conductivity was compared.", "properties": {"density": {"bar": "met", "least_change_taken_as_resolved": "12%"}, "Young's modulus": {"bar": "missed, with an error in a change of 21% (23% among films), against a bar of 11% and 64% for predicting no change", "least_change_taken_as_resolved": "26%"}, "refractive index": {"bar": "missed, with an error in a change of 4.1% among films, against a bar of 3.5% and 19% for predicting no change", "least_change_taken_as_resolved": "7%"}, "dielectric constant κ": {"bar": "missed, with an error in a change of 37% (45% among films), against a bar of 15% and 90% for predicting no change", "least_change_taken_as_resolved": "57%"}, "Tauc gap": {"bar": "missed, with an error in a change of 23%, against a bar of 9% and 39% for predicting no change", "least_change_taken_as_resolved": "26%"}, "mean bond length": {"bar": "missed, with an error in a change of 2.7% among films, against a bar of 2% and 22% for predicting no change", "least_change_taken_as_resolved": "4%"}, "mean coordination number": {"bar": "missed, with an error in a change of 13% (15% among films), against a bar of 10% and 69% for predicting no change", "least_change_taken_as_resolved": "17%"}}}, "atoms_in_the_cell": {"Al": 10, "La": 14, "O": 62, "Si": 13}, "density_g_per_cm3": 4.226, "youngs_modulus_gpa": 72.941, "mean_coordination": 5.351, "mean_bond_length_angstrom": 2.134, "formation_energy_ev_per_atom": -3.386, "static_dielectric_constant": 11.689, "refractive_index": 1.76, "tauc_gap_ev": 6.502, "bulk_modulus_gpa": 54.913, "shear_modulus_gpa": 28.523, "electronic_dielectric_constant": 3.041, "hse06_gap_between_levels_at_gamma_ev": 5.95, "failures": [], "structure_from_the_learned_potential": {"cubic_cell_side_angstrom": 11.201, "positions_angstrom": {"Al": [[5.352, 5.7, 6.547], [4.137, 8.649, 6.505], [5.738, 4.044, 4.048], [2.86, 3.969, 6.628], [9.667, 6.674, 4.442], [0.817, 7.385, 11.057], [2.091, 9.872, 9.041], [3.861, 3.198, 9.114], [9.84, 10.52, 2.653], [5.42, 8.782, 3.548]], "La": [[10.12, 8.403, 8.59], [3.381, 0.818, 7.396], [10.366, 4.738, 9.646], [8.593, 7.477, 1.186], [2.969, 6.506, 3.778], [10.89, 1.712, 7.206], [7.321, 1.962, 9.278], [6.125, 4.914, 11.198], [6.11, 1.28, 1.796], [10.942, 1.369, 11.127], [2.933, 6.535, 8.762], [2.349, 4.177, 0.704], [5.879, 8.956, 9.616], [2.533, 10.761, 2.709]], "O": [[6.215, 7.366, 0.827], [5.69, 1.171, 5.407], [1.279, 0.053, 8.287], [2.055, 5.48, 6.25], [7.0, 5.579, 6.982], [2.394, 4.344, 3.169], [7.472, 9.93, 5.989], [9.282, 10.078, 4.184], [1.598, 8.451, 3.916], [8.977, 7.836, 5.533], [9.943, 2.366, 9.145], [8.49, 5.86, 3.435], [4.573, 2.866, 3.351], [10.3, 7.174, 10.834], [6.33, 2.602, 0.069], [4.8, 7.239, 7.26], [7.705, 4.367, 9.296], [2.919, 8.954, 7.759], [8.696, 9.938, 1.471], [6.555, 6.666, 9.431], [1.473, 5.865, 10.474], [4.003, 7.829, 10.711], [3.989, 4.627, 10.116], [5.033, 2.051, 8.501], [7.982, 1.311, 6.66], [0.202, 9.845, 2.238], [6.722, 4.119, 2.57], [1.309, 7.527, 1.532], [10.322, 2.011, 4.972], [10.043, 1.032, 2.43], [2.424, 2.954, 8.005], [11.143, 4.195, 7.352], [7.027, 10.811, 8.433], [9.315, 3.418, 2.858], [5.327, 10.551, 3.595], [9.565, 10.623, 7.557], [2.182, 1.793, 2.83], [4.297, 8.448, 2.214], [10.926, 5.865, 5.247], [3.536, 10.754, 9.739], [8.293, 9.065, 10.297], [7.125, 8.506, 3.737], [3.107, 2.153, 10.487], [3.263, 0.139, 4.954], [1.141, 8.665, 9.869], [4.937, 10.21, 6.462], [7.915, 1.472, 3.944], [4.11, 0.433, 1.084], [6.83, 3.423, 5.278], [0.251, 3.48, 0.14], [4.95, 5.401, 4.825], [4.062, 5.963, 1.494], [0.47, 6.718, 7.817], [1.711, 0.116, 0.324], [4.308, 8.247, 4.805], [8.734, 0.586, 10.82], [2.814, 2.819, 5.338], [8.469, 5.089, 0.935], [10.334, 7.578, 3.028], [9.011, 6.444, 8.442], [6.475, 10.594, 0.161], [4.279, 4.606, 7.442]], "Si": [[7.536, 5.79, 8.462], [4.581, 7.417, 0.973], [8.073, 10.391, 0.022], [4.841, 11.049, 5.059], [9.502, 2.006, 3.629], [2.939, 2.902, 3.709], [0.43, 5.572, 6.65], [8.027, 10.877, 7.18], [7.147, 1.874, 5.355], [8.219, 9.068, 4.828], [8.29, 4.591, 2.473], [0.538, 8.317, 2.731], [3.162, 0.601, 10.979]]}}, "structure_relaxed_by_dft": {"cubic_cell_side_angstrom": 11.196, "positions_angstrom": {"Al": [[5.338, 5.685, 6.547], [4.135, 8.644, 6.498], [5.734, 4.032, 4.032], [2.857, 3.952, 6.613], [9.648, 6.662, 4.44], [0.82, 7.389, 11.063], [2.094, 9.881, 9.054], [3.85, 3.211, 9.095], [9.863, 10.505, 2.652], [5.435, 8.782, 3.528]], "La": [[10.128, 8.41, 8.578], [3.407, 0.808, 7.4], [10.343, 4.749, 9.679], [8.58, 7.467, 1.19], [2.984, 6.502, 3.774], [10.898, 1.733, 7.231], [7.313, 1.968, 9.272], [6.113, 4.925, 11.184], [6.111, 1.269, 1.789], [10.923, 1.377, 11.149], [2.914, 6.544, 8.747], [2.34, 4.189, 0.7], [5.861, 8.969, 9.614], [2.544, 10.741, 2.711]], "O": [[6.208, 7.361, 0.837], [5.687, 1.174, 5.407], [1.283, 0.062, 8.285], [2.054, 5.465, 6.244], [6.99, 5.589, 6.97], [2.395, 4.339, 3.156], [7.462, 9.942, 5.968], [9.304, 10.076, 4.187], [1.592, 8.41, 3.948], [8.964, 7.83, 5.533], [9.933, 2.378, 9.176], [8.481, 5.854, 3.42], [4.574, 2.852, 3.334], [10.297, 7.185, 10.854], [6.311, 2.606, 0.064], [4.773, 7.222, 7.249], [7.685, 4.373, 9.288], [2.941, 8.971, 7.773], [8.736, 9.926, 1.457], [6.537, 6.677, 9.418], [1.462, 5.867, 10.463], [3.989, 7.838, 10.708], [3.98, 4.634, 10.109], [5.035, 2.065, 8.498], [7.977, 1.317, 6.666], [0.232, 9.83, 2.25], [6.714, 4.113, 2.553], [1.319, 7.502, 1.547], [10.339, 2.002, 4.982], [10.051, 1.024, 2.434], [2.416, 2.932, 7.987], [11.145, 4.206, 7.383], [6.995, 10.813, 8.419], [9.314, 3.41, 2.862], [5.333, 10.552, 3.583], [9.546, 10.61, 7.572], [2.18, 1.778, 2.82], [4.282, 8.456, 2.212], [10.901, 5.838, 5.242], [3.556, 10.763, 9.729], [8.287, 9.067, 10.271], [7.145, 8.514, 3.705], [3.102, 2.166, 10.485], [3.262, 0.13, 4.946], [1.147, 8.663, 9.869], [4.937, 10.202, 6.452], [7.923, 1.457, 3.948], [4.105, 0.43, 1.08], [6.837, 3.426, 5.262], [0.25, 3.484, 0.156], [4.929, 5.372, 4.829], [4.061, 5.957, 1.491], [0.478, 6.745, 7.786], [1.699, 0.109, 0.291], [4.339, 8.243, 4.799], [8.697, 0.599, 10.827], [2.822, 2.806, 5.325], [8.468, 5.075, 0.917], [10.318, 7.578, 3.034], [9.003, 6.453, 8.449], [6.468, 10.554, 0.197], [4.264, 4.593, 7.453]], "Si": [[7.526, 5.8, 8.454], [4.571, 7.421, 0.975], [8.07, 10.377, 0.025], [4.843, 11.044, 5.049], [9.512, 1.998, 3.637], [2.939, 2.89, 3.694], [0.429, 5.572, 6.642], [8.011, 10.876, 7.174], [7.146, 1.875, 5.351], [8.226, 9.071, 4.819], [8.287, 4.578, 2.461], [0.542, 8.295, 2.749], [3.157, 0.61, 10.968]]}}, "run_times": ["melt and quench on the learned potential PET-MAD-S 1.6 (with VASP's single points, to correct its pressure), 6 runs (99 to 102 atoms): 5,233 to 5,837 s each on 4 vCPUs (AMD EPYC).", "r²SCAN+rVV10 relaxation in VASP, 6 runs (99 to 102 atoms): 465 to 1,123 s each on 16 vCPUs (AMD EPYC).", "r²SCAN response to a field in VASP, 4 runs (99 to 102 atoms): 1,691 to 3,427 s each on 16 vCPUs (AMD EPYC).", "r²SCAN+rVV10 force constants in VASP, 4 runs (99 to 102 atoms): 797 to 1,221 s each on 16 vCPUs (AMD EPYC).", "r²SCAN+rVV10 elastic constants in VASP, 6 runs (99 to 102 atoms): 1,024 to 1,577 s each on 16 vCPUs (AMD EPYC).", "HSE06 levels in VASP, 4 runs (99 to 102 atoms): 197 to 473 s each on 16 vCPUs (AMD EPYC, Intel Xeon).", "r²SCAN optical spectrum in VASP, 4 runs (99 to 102 atoms): 640 to 1,226 s each on 16 vCPUs (AMD EPYC, Intel Xeon).", "r²SCAN response to a field in VASP (again, by damped steps, as the Born charges had missed their sum rule) (102 atoms): 1,963 s on 16 vCPUs (AMD EPYC)."]}